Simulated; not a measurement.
{"formula": "Zr2CrNi9", "space_group": "P4/mmm", "property": "Bader charges", "method": {"name": "r²SCAN, with Bader's analysis of the density", "program": "our DFT code", "known_error": "In our tests on over 100 crystals, our DFT code's and VASP's mean charges of an element differed by 0.01 e in the median, and by about 0.3 e at most, in perchlorates, where our DFT code's match a calculation with all the electrons."}, "notes": ["Sites are numbered by element in the order of the structure's list, and are given only where an element's atoms differ by 0.05 e or more.", "A Bader charge is not an oxidation state: in a salt it's usually smaller, and in an alloy it also counts how the atoms share the space.", "Our own script averages the atoms' charges, and gives any maximum of the density on a bond between two like atoms of a non-metal or metalloid to those atoms.", "Electrons between the atoms, as in an electride, count as an atom's unless the density has a maximum there.", "The remaining notes are on the crystal's structure and ground state.", "r²SCAN puts the magnetic metals Cr, Fe and Co too low in energy beside many of their compounds, so one that has been made can seem unstable, most of all where that element is among its competing phases.", "r²SCAN can give a metal moments that are too large, or that the real one lacks, and can choose the wrong order."], "structure": {"cell": {"a": 3.671, "c": 10.896}, "sites": [["Zr", "2g", 0, 0, 0.3265], ["Cr", "1a", 0, 0, 0], ["Ni", "1c", 0.5, 0.5, 0], ["Ni", "2e", 0, 0.5, 0.5], ["Ni", "2h", 0.5, 0.5, 0.3289], ["Ni", "4i", 0, 0.5, 0.1557]], "relaxed_in": "r²SCAN", "starting_structure": "a calculated one from the Alexandria database"}, "values": {"mean_charges_e": {"Zr": 1.57, "Cr": 0.84, "Ni": -0.44}, "charges_of_unlike_sites_e": {"Ni1": -0.26, "Ni2": -0.5, "Ni3": -0.53, "Ni4": -0.41}, "mean_basin_volumes_Å3": {"Zr": 11.9, "Cr": 10.1, "Ni": 12.6}}, "ground_state": {"method": "r²SCAN", "program": "our DFT code", "energy_above_hull_meV_per_atom": 61, "magnetic_order": "ferromagnetic"}, "run_times": {"this_property": ["Our DFT code, r²SCAN single point with Bader charges (12 atoms, 1,024 k-points, spin-polarised): 79 s on 16 vCPUs (Intel Xeon)."]}}